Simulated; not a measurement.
{"material": "amorphous Ta₀.₆La₀.₄O₂.₁ on Si₃Ge", "family": "amorphous insulators on silicon, germanium and other cubic channels", "design": {"channel": "Si3Ge", "host": "Ta", "guest": "La", "share": 0.4, "nitrogen": 0}, "what": "one periodic stack of amorphous Ta₀.₆La₀.₄O₂.₁ and Si₃Ge(001), with two interfaces", "formula": "La14Ta20Ge24O87Si64", "method": "A stack is periodic, with two abrupt interfaces on Si₃Ge(001), and has no native oxide, interlayer, hydrogen or fixed charge. The insulator has just enough extra anions to take the electrons of the faces' cut bonds. The channel is an unstrained, ordered cell of eight atoms, and not a random alloy. The insulator was melted and quenched between the faces by the learned potential PET-MAD, with every mass set to 25 u, under restraints that keep the channel whole, its back bonds free of anions, the anions apart and the film unpolarised. Then r²SCAN relaxed it for up to about eight steps at one k-point, with the channel's inner planes held, and lined up the two sides by the potentials at their atoms. The insulator's edges are medians over 6 cells of the glass alone, which PET-MAD quenched and r²SCAN relaxed. They are from PBE0 with 1/ε∞ of exact exchange, in one snapshot of PET-MAD's zero-point and 300 K vibrations. The channel's edges are HSE06's at r²SCAN's lattice, with the valence edge raised as spin–orbit coupling raises r²SCAN's. The code is our DFT code, but for the channel's lattice and spin–orbit shift and the glass's ε∞, which are VASP's.", "check_against_measurements": {"summary": "This method failed its check, against internal photoemission from one group on 12 channels and photoemission from seven groups on silicon. Between channels, a change in the insulator's conduction edge over the channel's valence edge was 0.68 eV off (root mean square), where 0.5 was allowed and predicting no change gives 0.70. A change of insulator was 0.69 eV off for electrons, against 0.64, and 0.87 for holes, against 0.92. Without silica, both were about twice as far off as predicting no change. Against internal photoemission, the conduction edges of insulators other than silica lay 0.5 eV too low on silicon, on average, and 0.5 eV too high on germanium. Barriers for holes were 0.7 eV too high on average, and Al₂O₃'s and HfO₂'s on silicon 0.9 to 2.3 eV too high. Nine of the alloy channels weren't compared, SiGe among them. The channel's gap, which the barrier for electrons subtracts, is unchecked, as are the density, the permittivity and the bonds.", "properties": {}}, "caveats": ["The potential feels no long-range field, and it sets where the ions near the interface end up, and so the interface's dipole. Melting eight pairs again in r²SCAN moved their mean barriers by up to 0.7 eV, and the standard errors leave that out.", "A stack has a gap if r²SCAN gives it over 0.3 eV at its one k-point. The others are averaged in, and the mean is unsound if they are the majority.", "By our own rule, a cell is partly crystallised if its cations' strongest Bragg peak is over half a perfect crystal's. Glassy ones have 0.15 to 0.4 of it, and some lie between.", "The hybrid's gaps of these glasses can miss those of real films by about 2 eV either way. Silica's is 9.9 eV against a measured 8.9 (Afanas'ev and Stesmans, 2000)."], "against_photoemission": "This very pair wasn't compared. In the check's Ta₂O₅ on Si, the barrier for holes is 0.53 eV above one group's measured value. This design may miss by another amount.", "this_stack": {"electron_barrier_ev": 1.334, "hole_barrier_ev": 3.617, "r2scan_gap_at_one_k_point_ev": 1.233}, "mean_of_all_stacks": {"electron_barrier_ev": 1.637, "hole_barrier_ev": 3.313, "percent_with_a_gap": 100.0}, "partly_crystallised": false, "strongest_bragg_peak_of_the_cations": 0.273, "mean_atom_of_the_channel_faces": {"bonds_to_insulator_anions": 2.125, "bonds_to_insulator_cations": 0.0, "bonds_along_the_face": 0.0, "share_with_under_four_bonds": 0.0}, "largest_force_left_ev_angstrom": 0.087, "quench_ps": 14.4, "structure_from_learned_potential": {"lattice_angstrom": [[10.99, 0.0, 0.0], [0.0, 10.99, 0.0], [0.0, 0.0, 31.18]], "sites_fractional": [["Si", 0.9982, 0.9791, 0.4369], ["Si", 0.2606, 0.2657, 0.4464], ["Si", 0.9651, 0.4899, 0.4463], ["Si", 0.2744, 0.7671, 0.4415], ["Si", 0.4731, 0.9793, 0.4393], ["Si", 0.7796, 0.2635, 0.4422], ["Si", 0.4772, 0.4663, 0.4434], ["Si", 0.7871, 0.7739, 0.4412], ["Ge", 0.1181, 0.3786, 0.4036], ["Si", 0.3703, 0.129, 0.3989], ["Ge", 0.1326, 0.8648, 0.3942], ["Si", 0.3812, 0.6207, 0.4004], ["Ge", 0.6227, 0.3613, 0.3999], ["Si", 0.8874, 0.128, 0.3977], ["Ge", 0.6286, 0.8738, 0.4006], ["Si", 0.8775, 0.6268, 0.3959], ["Si", 0.0053, 0.2532, 0.3535], ["Ge", 0.2509, 0.0036, 0.352], ["Si", 0.0005, 0.7466, 0.3511], ["Ge", 0.2483, 0.5013, 0.3552], ["Si", 0.4975, 0.2454, 0.3531], ["Ge", 0.7523, 0.0038, 0.3541], ["Si", 0.5029, 0.747, 0.3545], ["Ge", 0.7457, 0.4987, 0.3538], ["Si", 0.1236, 0.1264, 0.3084], ["Si", 0.3764, 0.3736, 0.3084], ["Si", 0.1236, 0.6264, 0.3084], ["Si", 0.3764, 0.8736, 0.3084], ["Si", 0.6236, 0.1264, 0.3084], ["Si", 0.8764, 0.3736, 0.3084], ["Si", 0.6236, 0.6264, 0.3084], ["Si", 0.8764, 0.8736, 0.3084], ["Si", 0.9986, 0.0014, 0.2653], ["Si", 0.2514, 0.2486, 0.2653], ["Si", 0.9986, 0.5014, 0.2653], ["Si", 0.2514, 0.7486, 0.2653], ["Si", 0.4986, 0.0014, 0.2653], ["Si", 0.7514, 0.2486, 0.2653], ["Si", 0.4986, 0.5014, 0.2653], ["Si", 0.7514, 0.7486, 0.2653], ["Ge", 0.1236, 0.3736, 0.2213], ["Si", 0.3764, 0.1264, 0.2213], ["Ge", 0.1236, 0.8736, 0.2213], ["Si", 0.3764, 0.6264, 0.2213], ["Ge", 0.6236, 0.3736, 0.2213], ["Si", 0.8764, 0.1264, 0.2213], ["Ge", 0.6236, 0.8736, 0.2213], ["Si", 0.8764, 0.6264, 0.2213], ["Si", 0.9986, 0.2486, 0.1762], ["Ge", 0.2514, 0.0014, 0.1762], ["Si", 0.9986, 0.7486, 0.1762], ["Ge", 0.2514, 0.5014, 0.1762], ["Si", 0.4986, 0.2486, 0.1762], ["Ge", 0.7514, 0.0014, 0.1762], ["Si", 0.4986, 0.7486, 0.1762], ["Ge", 0.7514, 0.5014, 0.1762], ["Si", 0.1236, 0.1264, 0.1322], ["Si", 0.3764, 0.3736, 0.1322], ["Si", 0.1236, 0.6264, 0.1322], ["Si", 0.3764, 0.8736, 0.1322], ["Si", 0.6236, 0.1264, 0.1322], ["Si", 0.8764, 0.3736, 0.1322], ["Si", 0.6236, 0.6264, 0.1322], ["Si", 0.8764, 0.8736, 0.1322], ["Si", 0.9975, 0.0058, 0.0883], ["Si", 0.2517, 0.2453, 0.0883], ["Si", 0.0016, 0.4987, 0.0884], ["Si", 0.2512, 0.7505, 0.0872], ["Si", 0.4931, 0.0039, 0.086], ["Si", 0.7523, 0.2506, 0.0888], ["Si", 0.5059, 0.4977, 0.0896], ["Si", 0.7466, 0.7528, 0.0931], ["Ge", 0.1073, 0.3481, 0.0441], ["Si", 0.3724, 0.1317, 0.0378], ["Ge", 0.1174, 0.876, 0.0431], ["Si", 0.3871, 0.627, 0.0459], ["Ge", 0.609, 0.3536, 0.0442], ["Si", 0.8929, 0.1471, 0.0434], ["Ge", 0.6176, 0.8632, 0.0467], ["Si", 0.8725, 0.636, 0.0512], ["Si", 0.0067, 0.2355, 0.9746], ["Ge", 0.2172, 0.0195, 0.9936], ["Si", 0.9649, 0.7719, 0.0034], ["Ge", 0.2671, 0.4703, 0.0125], ["Si", 0.4445, 0.2484, 0.9783], ["Ge", 0.7638, 0.9952, 0.0125], ["Si", 0.5344, 0.7139, 0.9974], ["Ge", 0.7454, 0.5074, 0.0103], ["O", 0.878, 0.2172, 0.9471], ["La", 0.2801, 0.7118, 0.9339], ["O", 0.9554, 0.1389, 0.5432], ["O", 0.4454, 0.4253, 0.7564], ["O", 0.3655, 0.371, 0.4615], ["O", 0.9089, 0.9576, 0.6266], ["O", 0.1758, 0.203, 0.5792], ["O", 0.876, 0.8844, 0.985], ["O", 0.1375, 0.781, 0.8833], ["O", 0.7738, 0.7412, 0.6581], ["O", 0.205, 0.2136, 0.491], ["O", 0.4871, 0.7672, 0.9522], ["Ta", 0.0521, 0.6543, 0.8521], ["Ta", 0.7712, 0.8966, 0.9225], ["O", 0.8277, 0.8354, 0.7444], ["O", 0.7439, 0.1898, 0.6102], ["O", 0.5882, 0.2528, 0.9615], ["O", 0.6265, 0.6015, 0.9838], ["La", 0.0271, 0.7587, 0.5154], ["La", 0.6053, 0.6151, 0.8969], ["O", 0.3757, 0.3825, 0.9783], ["Ta", 0.6721, 0.3539, 0.616], ["O", 0.8569, 0.3866, 0.4565], ["Ta", 0.5838, 0.0288, 0.7418], ["O", 0.5145, 0.5381, 0.8215], ["O", 0.9929, 0.3075, 0.786], ["Ta", 0.3461, 0.5673, 0.7925], ["Ta", 0.7172, 0.7466, 0.7126], ["La", 0.3935, 0.4199, 0.5449], ["O", 0.5719, 0.4465, 0.5782], ["O", 0.0451, 0.7678, 0.6748], ["O", 0.5375, 0.5022, 0.4893], ["La", 0.9492, 0.5786, 0.647], ["O", 0.6498, 0.7037, 0.5724], ["O", 0.1958, 0.6313, 0.8141], ["O", 0.2888, 0.4081, 0.8161], ["O", 0.0968, 0.1167, 0.9655], ["O", 0.0183, 0.6945, 0.9632], ["O", 0.045, 0.059, 0.8137], ["Ta", 0.4824, 0.0497, 0.5439], ["O", 0.6854, 0.1676, 0.8811], ["O", 0.392, 0.6363, 0.5577], ["O", 0.4002, 0.5645, 0.9024], ["O", 0.4106, 0.9871, 0.7357], ["La", 0.7194, 0.5439, 0.5269], ["O", 0.7015, 0.4218, 0.9031], ["O", 0.7777, 0.4727, 0.6309], ["O", 0.5672, 0.3515, 0.6619], ["O", 0.7587, 0.7347, 0.9289], ["O", 0.0736, 0.0064, 0.4812], ["La", 0.0783, 0.7116, 0.7487], ["La", 0.4361, 0.5054, 0.683], ["O", 0.406, 0.7369, 0.8045], ["Ta", 0.1854, 0.3079, 0.6272], ["O", 0.0196, 0.7192, 0.5902], ["O", 0.7027, 0.0992, 0.6928], ["La", 0.1156, 0.9941, 0.8886], ["Ta", 0.1123, 0.2077, 0.8096], ["O", 0.4505, 0.2445, 0.8439], ["O", 0.5659, 0.9385, 0.7927], ["O", 0.9859, 0.7806, 0.8168], ["O", 0.7767, 0.3458, 0.5526], ["Ta", 0.7231, 0.2698, 0.9245], ["O", 0.896, 0.8763, 0.4537], ["Ta", 0.0504, 0.8684, 0.6236], ["O", 0.9818, 0.0899, 0.7171], ["Ta", 0.3724, 0.8964, 0.7905], ["O", 0.7969, 0.5938, 0.7382], ["La", 0.2959, 0.3821, 0.8987], ["La", 0.7063, 0.9649, 0.6284], ["O", 0.3834, 0.1875, 0.9349], ["Ta", 0.4937, 0.7323, 0.5893], ["Ta", 0.4057, 0.283, 0.7889], ["O", 0.1412, 0.5325, 0.8915], ["O", 0.219, 0.8788, 0.7652], ["O", 0.9854, 0.5578, 0.4915], ["O", 0.9801, 0.5484, 0.8034], ["O", 0.2215, 0.2337, 0.6784], ["O", 0.714, 0.6872, 0.8216], ["O", 0.1873, 0.5427, 0.9693], ["O", 0.0947, 0.9366, 0.5625], ["O", 0.0133, 0.5192, 0.7183], ["O", 0.3764, 0.8721, 0.4523], ["Ta", 0.1407, 0.0837, 0.5335], ["O", 0.2593, 0.1888, 0.7752], ["O", 0.31, 0.0299, 0.5362], ["Ta", 0.8335, 0.1569, 0.7265], ["O", 0.6554, 0.9076, 0.8787], ["O", 0.7485, 0.4297, 0.7931], ["O", 0.1828, 0.9577, 0.6444], ["O", 0.747, 0.1909, 0.4863], ["O", 0.4775, 0.2079, 0.5603], ["O", 0.2559, 0.9412, 0.945], ["O", 0.9059, 0.9389, 0.8889], ["Ta", 0.0146, 0.5261, 0.9404], ["O", 0.2058, 0.7257, 0.4843], ["O", 0.2934, 0.5994, 0.7373], ["O", 0.7655, 0.713, 0.4872], ["O", 0.1548, 0.2213, 0.8661], ["O", 0.046, 0.3951, 0.6301], ["O", 0.6953, 0.0176, 0.9598], ["O", 0.6738, 0.0422, 0.5537], ["O", 0.8682, 0.4811, 0.9706], ["O", 0.3106, 0.42, 0.6184], ["O", 0.4796, 0.6807, 0.6452], ["La", 0.4977, 0.0643, 0.8874], ["O", 0.8407, 0.3233, 0.7203], ["Ta", 0.7924, 0.1771, 0.5463], ["Ta", 0.6527, 0.5688, 0.7867], ["Ta", 0.9065, 0.4548, 0.7605], ["O", 0.6136, 0.8904, 0.7021], ["O", 0.7501, 0.0834, 0.7731], ["O", 0.9294, 0.5905, 0.8912], ["O", 0.0615, 0.3513, 0.9459], ["La", 0.8077, 0.8975, 0.8165], ["O", 0.5767, 0.6438, 0.7355], ["La", 0.197, 0.0422, 0.7089], ["O", 0.3387, 0.9793, 0.8411], ["O", 0.4908, 0.9116, 0.5858], ["O", 0.5184, 0.0383, 0.4847], ["O", 0.5172, 0.187, 0.7556]]}, "structure_after_r2scan": {"lattice_angstrom": [[10.99, 0.0, 0.0], [0.0, 10.99, 0.0], [0.0, 0.0, 31.18]], "sites_fractional": [["Si", 0.9959, 0.9832, 0.4353], ["Si", 0.2598, 0.2703, 0.4437], ["Si", 0.9598, 0.4961, 0.4456], ["Si", 0.2715, 0.7683, 0.4404], ["Si", 0.4681, 0.9813, 0.4393], ["Si", 0.7767, 0.2681, 0.4403], ["Si", 0.4762, 0.47, 0.4406], ["Si", 0.7831, 0.7803, 0.4394], ["Ge", 0.1149, 0.3834, 0.4033], ["Si", 0.3684, 0.1305, 0.3983], ["Ge", 0.13, 0.8671, 0.3935], ["Si", 0.3799, 0.6241, 0.3992], ["Ge", 0.6203, 0.3629, 0.3983], ["Si", 0.8862, 0.1323, 0.397], ["Ge", 0.6242, 0.879, 0.4003], ["Si", 0.8737, 0.6313, 0.3952], ["Si", 0.0054, 0.255, 0.3527], ["Ge", 0.2511, 0.0037, 0.3512], ["Si", 0.9999, 0.7467, 0.3505], ["Ge", 0.2484, 0.5024, 0.3544], ["Si", 0.4965, 0.2447, 0.3521], ["Ge", 0.7525, 0.0051, 0.3536], ["Si", 0.5028, 0.7487, 0.3538], ["Ge", 0.7463, 0.4995, 0.353], ["Si", 0.1236, 0.1264, 0.3084], ["Si", 0.3764, 0.3736, 0.3084], ["Si", 0.1236, 0.6264, 0.3084], ["Si", 0.3764, 0.8736, 0.3084], ["Si", 0.6236, 0.1264, 0.3084], ["Si", 0.8764, 0.3736, 0.3084], ["Si", 0.6236, 0.6264, 0.3084], ["Si", 0.8764, 0.8736, 0.3084], ["Si", 0.9986, 0.0014, 0.2653], ["Si", 0.2514, 0.2486, 0.2653], ["Si", 0.9986, 0.5014, 0.2653], ["Si", 0.2514, 0.7486, 0.2653], ["Si", 0.4986, 0.0014, 0.2653], ["Si", 0.7514, 0.2486, 0.2653], ["Si", 0.4986, 0.5014, 0.2653], ["Si", 0.7514, 0.7486, 0.2653], ["Ge", 0.1236, 0.3736, 0.2213], ["Si", 0.3764, 0.1264, 0.2213], ["Ge", 0.1236, 0.8736, 0.2213], ["Si", 0.3764, 0.6264, 0.2213], ["Ge", 0.6236, 0.3736, 0.2213], ["Si", 0.8764, 0.1264, 0.2213], ["Ge", 0.6236, 0.8736, 0.2213], ["Si", 0.8764, 0.6264, 0.2213], ["Si", 0.9986, 0.2486, 0.1762], ["Ge", 0.2514, 0.0014, 0.1762], ["Si", 0.9986, 0.7486, 0.1762], ["Ge", 0.2514, 0.5014, 0.1762], ["Si", 0.4986, 0.2486, 0.1762], ["Ge", 0.7514, 0.0014, 0.1762], ["Si", 0.4986, 0.7486, 0.1762], ["Ge", 0.7514, 0.5014, 0.1762], ["Si", 0.1236, 0.1264, 0.1322], ["Si", 0.3764, 0.3736, 0.1322], ["Si", 0.1236, 0.6264, 0.1322], ["Si", 0.3764, 0.8736, 0.1322], ["Si", 0.6236, 0.1264, 0.1322], ["Si", 0.8764, 0.3736, 0.1322], ["Si", 0.6236, 0.6264, 0.1322], ["Si", 0.8764, 0.8736, 0.1322], ["Si", 0.9979, 0.0026, 0.0906], ["Si", 0.2473, 0.246, 0.0869], ["Si", 0.9999, 0.4997, 0.0886], ["Si", 0.2529, 0.7477, 0.0874], ["Si", 0.4925, 0.0035, 0.0851], ["Si", 0.7522, 0.2502, 0.0896], ["Si", 0.5102, 0.4926, 0.0885], ["Si", 0.7448, 0.755, 0.0927], ["Ge", 0.1062, 0.355, 0.042], ["Si", 0.3663, 0.1299, 0.0366], ["Ge", 0.1138, 0.8711, 0.0454], ["Si", 0.3887, 0.6228, 0.0459], ["Ge", 0.6118, 0.3448, 0.0407], ["Si", 0.8973, 0.1466, 0.0472], ["Ge", 0.6182, 0.8664, 0.0445], ["Si", 0.8716, 0.6363, 0.0516], ["Si", 0.0155, 0.2505, 0.9772], ["Ge", 0.2061, 0.0165, 0.9963], ["Si", 0.9647, 0.7713, 0.0042], ["Ge", 0.2687, 0.4715, 0.0097], ["Si", 0.4107, 0.2306, 0.9708], ["Ge", 0.7723, 0.0001, 0.0158], ["Si", 0.5318, 0.7124, 0.9984], ["Ge", 0.7463, 0.5067, 0.0113], ["O", 0.8774, 0.237, 0.9566], ["La", 0.2764, 0.7125, 0.93], ["O", 0.9531, 0.1469, 0.5401], ["O", 0.4167, 0.4347, 0.7492], ["O", 0.3649, 0.3749, 0.4592], ["O", 0.9131, 0.9792, 0.6277], ["O", 0.1657, 0.2168, 0.576], ["O", 0.8766, 0.8856, 0.9869], ["O", 0.1319, 0.7922, 0.8787], ["O", 0.7667, 0.7653, 0.659], ["O", 0.2018, 0.2179, 0.4881], ["O", 0.4814, 0.759, 0.9525], ["Ta", 0.0476, 0.6623, 0.8497], ["Ta", 0.7733, 0.9056, 0.9252], ["O", 0.7944, 0.8657, 0.7466], ["O", 0.7432, 0.201, 0.6095], ["O", 0.5504, 0.213, 0.9525], ["O", 0.6253, 0.6001, 0.9857], ["La", 0.0253, 0.7672, 0.5133], ["La", 0.6063, 0.6048, 0.9022], ["O", 0.3612, 0.3723, 0.9732], ["Ta", 0.6678, 0.3639, 0.6134], ["O", 0.8518, 0.3921, 0.4555], ["Ta", 0.5883, 0.057, 0.7434], ["O", 0.5038, 0.5477, 0.8147], ["O", 0.9447, 0.2959, 0.7849], ["Ta", 0.3399, 0.5826, 0.7864], ["Ta", 0.6962, 0.7738, 0.7116], ["La", 0.3934, 0.4339, 0.5422], ["O", 0.5692, 0.4581, 0.5755], ["O", 0.0408, 0.7829, 0.6729], ["O", 0.5366, 0.5081, 0.4865], ["La", 0.9357, 0.5986, 0.646], ["O", 0.6544, 0.7082, 0.5702], ["O", 0.1927, 0.6457, 0.8105], ["O", 0.2825, 0.4261, 0.8129], ["O", 0.0954, 0.1239, 0.9674], ["O", 0.0186, 0.7027, 0.9621], ["O", 0.0161, 0.0462, 0.8172], ["Ta", 0.4799, 0.0569, 0.5437], ["O", 0.7022, 0.1783, 0.8832], ["O", 0.3948, 0.6489, 0.5576], ["O", 0.4007, 0.5593, 0.9008], ["O", 0.4101, 0.0088, 0.7357], ["La", 0.721, 0.5504, 0.5233], ["O", 0.6854, 0.4104, 0.9198], ["O", 0.77, 0.4842, 0.6293], ["O", 0.5571, 0.3593, 0.6578], ["O", 0.7465, 0.7448, 0.9311], ["O", 0.0716, 0.0091, 0.4798], ["La", 0.0815, 0.726, 0.7461], ["La", 0.426, 0.5146, 0.6777], ["O", 0.4022, 0.7527, 0.7975], ["Ta", 0.1741, 0.3255, 0.6229], ["O", 0.0083, 0.7343, 0.5886], ["O", 0.7206, 0.1158, 0.6992], ["La", 0.1209, 0.0082, 0.8907], ["Ta", 0.0761, 0.1936, 0.8021], ["O", 0.4357, 0.2568, 0.8393], ["O", 0.559, 0.9668, 0.7946], ["O", 0.9716, 0.7765, 0.8121], ["O", 0.7686, 0.352, 0.551], ["Ta", 0.7148, 0.2533, 0.9343], ["O", 0.893, 0.8816, 0.4519], ["Ta", 0.0483, 0.8828, 0.6213], ["O", 0.0002, 0.1186, 0.7309], ["Ta", 0.3682, 0.9152, 0.7885], ["O", 0.7931, 0.6205, 0.7414], ["La", 0.2798, 0.3853, 0.8934], ["La", 0.7089, 0.9913, 0.6305], ["O", 0.342, 0.1783, 0.9275], ["Ta", 0.5011, 0.7419, 0.5884], ["Ta", 0.3807, 0.2966, 0.7852], ["O", 0.142, 0.5485, 0.89], ["O", 0.2145, 0.9016, 0.762], ["O", 0.9749, 0.5637, 0.4915], ["O", 0.9855, 0.5386, 0.8035], ["O", 0.2085, 0.2524, 0.6743], ["O", 0.7013, 0.7056, 0.8268], ["O", 0.1851, 0.551, 0.9688], ["O", 0.0931, 0.9465, 0.5609], ["O", 0.0018, 0.5377, 0.7167], ["O", 0.3704, 0.8755, 0.4528], ["Ta", 0.1375, 0.0939, 0.531], ["O", 0.2367, 0.1997, 0.7721], ["O", 0.3076, 0.0414, 0.5363], ["Ta", 0.845, 0.1857, 0.7354], ["O", 0.659, 0.9307, 0.8813], ["O", 0.7402, 0.4523, 0.7934], ["O", 0.1863, 0.9642, 0.6416], ["O", 0.7423, 0.1959, 0.4845], ["O", 0.4799, 0.2154, 0.5601], ["O", 0.2385, 0.9331, 0.9481], ["O", 0.9098, 0.9377, 0.8918], ["Ta", 0.0129, 0.5339, 0.9393], ["O", 0.2025, 0.7221, 0.4828], ["O", 0.2828, 0.6204, 0.7316], ["O", 0.7604, 0.7234, 0.486], ["O", 0.133, 0.2287, 0.8554], ["O", 0.0412, 0.422, 0.6256], ["O", 0.7176, 0.0414, 0.9619], ["O", 0.6751, 0.0498, 0.5534], ["O", 0.874, 0.4945, 0.9716], ["O", 0.3041, 0.432, 0.6144], ["O", 0.4907, 0.6909, 0.6446], ["La", 0.5033, 0.0868, 0.8805], ["O", 0.8336, 0.3455, 0.7167], ["Ta", 0.7895, 0.1835, 0.544], ["Ta", 0.6495, 0.5948, 0.7874], ["Ta", 0.8935, 0.4738, 0.7592], ["O", 0.5992, 0.918, 0.6993], ["O", 0.7432, 0.1134, 0.7787], ["O", 0.9271, 0.597, 0.8897], ["O", 0.0655, 0.3579, 0.9422], ["La", 0.8072, 0.917, 0.8197], ["O", 0.5704, 0.6616, 0.7348], ["La", 0.2098, 0.058, 0.7041], ["O", 0.3321, 0.9893, 0.8409], ["O", 0.4929, 0.9213, 0.586], ["O", 0.5151, 0.0403, 0.4847], ["O", 0.5101, 0.2082, 0.7535]]}, "definitions": "The barrier for holes is the channel's valence edge less the insulator's, and that for electrons is the insulator's conduction edge less the channel's. By our own rule, the glass's valence edge passes over one filled level for every 20 anions, which in oxides usually puts it 0.2 to 0.7 eV under the highest, and with nitrogen can put it further. Its conduction edge passes over up to as many empty levels that are spread over fewer than ten atoms.", "run_times": ["r²SCAN and HSE06 on the channel's crystal in our DFT code (8 atoms): 120 s on 16 vCPUs (Intel Xeon).", "melt, quench and vibrations of the glass with PET-MAD, 6 runs (93 atoms): 1,301 to 1,402 s each on 4 vCPUs (AMD EPYC).", "r²SCAN relaxation of the glass in our DFT code, 6 runs (93 atoms): 274 to 782 s each on 16 vCPUs (AMD EPYC, Intel Xeon).", "levels of the glass in our DFT code, once with HSE06 and twice with dielectric-dependent PBE0, 6 runs (93 atoms): 253 to 1,895 s each on 16 vCPUs (AMD EPYC, Intel Xeon).", "melt and quench of the insulator on the channel with PET-MAD, 10 runs (209 atoms): 513 to 1,065 s each on 16 vCPUs (AMD EPYC, Intel Xeon).", "r²SCAN relaxation of the stack in our DFT code, 10 runs (209 atoms): 185 to 395 s each on 16 vCPUs (AMD EPYC, Intel Xeon)."]}